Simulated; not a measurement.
{"series": "SiH2Cl2* → SiH2Cl* + Cl* on CsCl-type RuSi(110)", "what_changes": "the layer that covers the face", "about": "These values are gathered from the members' own records, and the series may have further members that aren't given here. A pair of members is compared in the methods that have both. The methods disagree on it if two put it in opposite orders, each by more than any stated margin, and it's otherwise too close to tell if one is within that margin. Signs are counted likewise. A percentage is null where the mean size is within the margin. Agreement between methods doesn't show that they're right.", "quantities": [{"quantity": "the top above the free molecule, in eV", "methods_and_checks": ["Plane-wave PAW DFT. rev-vdW-DF2 made the structures and vibrations, from starts that learned potentials proposed, and r²SCAN+rVV10, optB88-vdW and RPBE are single points on those structures. optB88-vdW is close kin to rev-vdW-DF2, so their agreement shows little. RPBE has no dispersion, so it binds large fragments too weakly, to the slab and to each other. A star marks what is adsorbed. Energies are electronic, with no zero-point energy unless they say so. PET-MAD ran with D3 dispersion. A covered cell keeps its whole layer, and no barrier to getting through that is counted. Against 15 barriers of small molecules on Ru, Rh, Ir and NiAl, derived from measurements (three are those of functionals that match molecular beams, one of them RPBE), the mean absolute error was 0.41 eV (46% of the mean size) in rev-vdW-DF2, 0.50 (55%) in r²SCAN+rVV10, 0.35 (39%) in optB88-vdW and 0.16 (18%) in RPBE. On average rev-vdW-DF2 put the 7 from the gas 0.56 eV (77%) too low, the 5 splittings on the surface 0.29 eV (31%) too low and the 3 recombinations 0.28 eV (22%) too high. In rev-vdW-DF2, 29 differences between them of over 0.2 eV (0.87 on average) were 58% off, and 86% had the right sign. So rev-vdW-DF2 missed our pass mark (0.2 eV and 25%, with differences under 50% off and 85% right in sign). RPBE met it. Trends between faces are barely tested. No measured case had a halogen, a precursor or a large ligand, or was on Mo or a silicide. That check is of clean faces. Among spectators only two values were checked, water's binding among O on Ru and CO's barrier to burning among O on Rh (with 0.44 of a layer, against the measured 0.5), and the mean absolute error was 0.18 eV (20% of the mean size) in rev-vdW-DF2, 0.33 (37%) in r²SCAN+rVV10, 0.18 (21%) in optB88-vdW and 0.27 (30%) in RPBE. These are too few for a pass."], "members": [{"member": "none", "rev-vdW-DF2": -0.75, "r²SCAN+rVV10": -0.86, "optB88-vdW": -0.64, "RPBE": 0.22}, {"member": "tmm*, 2 in the cell, or 2.1 a nm² (tmm is trimethylenemethane, C4H6)", "note": "Its own record lists doubts.", "rev-vdW-DF2": -0.8, "r²SCAN+rVV10": -0.82, "optB88-vdW": -0.76, "RPBE": 0.61}, {"member": "PF3*, 3 in the cell, or 3.1 a nm²", "note": "Its own record lists doubts.", "rev-vdW-DF2": -0.5, "r²SCAN+rVV10": -0.62, "optB88-vdW": -0.41, "RPBE": 1.06}, {"member": "CO*, 6 in the cell, or 6.2 a nm²", "note": "Its own record lists doubts.", "rev-vdW-DF2": -0.19, "r²SCAN+rVV10": -0.3, "optB88-vdW": -0.07, "RPBE": 1.3}, {"member": "Cl*, 7 in the cell, or 7.2 a nm²", "note": "The saddle's mode hardly changes the reacting Cl–Si distance, so it's mainly another motion, such as a turn, a slide or an approach to the slab. Its own record lists doubts. ", "rev-vdW-DF2": 0.17, "r²SCAN+rVV10": 0.28, "optB88-vdW": 0.21, "RPBE": 1.83}, {"member": "O*, 12 in the cell, or 12.3 a nm²", "note": "On the lowest proposed path DFT couldn't converge this step's saddle, so the barrier is only an estimate, which may be too high or too low. Its own record lists doubts. ", "rev-vdW-DF2": 1.66, "r²SCAN+rVV10": 1.48, "optB88-vdW": 1.68, "RPBE": 3.0}, {"member": "Si*, 14 in the cell, or 14.4 a nm²", "note": "Its own record lists doubts.", "rev-vdW-DF2": 0.53, "r²SCAN+rVV10": 0.64, "optB88-vdW": 0.51, "RPBE": 1.42}], "agreement": {"margin": 0.05, "all methods but RPBE": {"on_each_member's_sign": {"agree": 7, "disagree": 0}, "on_each_pair's_order": {"agree": 20, "disagree": 0, "too_close_to_tell": 1}}, "all methods": {"on_each_member's_sign": {"agree": 3, "disagree": 4}, "on_each_pair's_order": {"agree": 19, "disagree": 2}}, "r²SCAN+rVV10 against rev-vdW-DF2": {"on_each_member's_sign": {"agree": 7, "disagree": 0}, "on_each_pair's_order": {"agree": 20, "disagree": 0, "too_close_to_tell": 1}, "mean_difference": -0.0457, "mean_absolute_difference_as_percent_of_the_mean_size": 16.5, "mean_absolute_difference_in_changes_between_members_as_percent_of_their_mean_size": 13.4}, "optB88-vdW against rev-vdW-DF2": {"on_each_member's_sign": {"agree": 7, "disagree": 0}, "on_each_pair's_order": {"agree": 20, "disagree": 0, "too_close_to_tell": 1}, "mean_difference": 0.0571, "mean_absolute_difference_as_percent_of_the_mean_size": 9.6, "mean_absolute_difference_in_changes_between_members_as_percent_of_their_mean_size": 6.1}, "RPBE against rev-vdW-DF2": {"on_each_member's_sign": {"agree": 3, "disagree": 4}, "on_each_pair's_order": {"agree": 19, "disagree": 1, "too_close_to_tell": 1}, "mean_difference": 1.33, "mean_absolute_difference_as_percent_of_the_mean_size": 202.6, "mean_absolute_difference_in_changes_between_members_as_percent_of_their_mean_size": 34.3}}}]}